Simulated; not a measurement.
{"formula": "InN", "space_group": "F-43m", "property": "point defect", "of": {"defect": "interstitial In"}, "method": {"name": "HSE06 supercell at one k-point, with the atoms held where r²SCAN left them after a search in PBEsol, and corrected for its size", "program": "VASP 6.6.1, with our DFT code for the band gap and the permittivities, and pydefect 0.10.1 for the correction", "known_error": "This sort of defect wasn't checked systematically, but donors' levels deeper than 0.1 eV were 0.3 eV from measured ones on average, and anion vacancies' 0.5 eV; those tests had no host whose gap r²SCAN closes."}, "notes": ["A shallow level's depth isn't the hybrid's own, since the model takes its mass and permittivity from the study in r²SCAN."], "caution": "Some of these results are doubtful; see the notes after them.", "values": {"host_band_gap_eV": 0.47, "stable_charges": [3, 2, 1, 0], "further_charges_may_be_stable": true, "transition_levels": [{"charges": "+3/+2", "above_valence_band_eV": 0.42, "below_conduction_band_eV": 0.05, "kind": "shallow donor"}, {"charges": "+2/+1", "above_valence_band_eV": 0.45, "below_conduction_band_eV": 0.02, "kind": "shallow donor"}, {"charges": "+1/0", "above_valence_band_eV": 0.47, "below_conduction_band_eV": 0.0, "kind": "shallow donor"}]}, "structure": {"cell": {"a": 4.999}, "sites": [["In", "4a", 0, 0, 0], ["N", "4c", 0.25, 0.25, 0.25]], "relaxed_in": "r²SCAN", "starting_structure": "a calculated one from the Open Quantum Materials Database"}, "ground_state": {"method": "r²SCAN", "program": "our DFT code", "energy_above_hull_meV_per_atom": 13, "magnetic_order": "none"}, "notes_on_the_results": {"notes": ["Charges from +3 to +1 were calculated, in a supercell of 54 atoms whose images lie 10.6 Å apart. There, at one mean-value k-point, away from Γ, VASP relaxed eight defect structures with PBEsol, and then, with r²SCAN, the best at each charge that the defect held. A relaxation stops, often at its first step in the second functional, once it is predicted to gain under 4 meV more in the first or 8 meV in the second, and that gain is counted. One that runs out of steps may have up to 50 meV left. The size correction (after Kumagai and Oba) uses a static permittivity of 12.7, from our DFT code's perturbation theory with r²SCAN. That functional gives this crystal next to no gap, so the permittivity is a rough one, from a coarse k-mesh that avoids the points of high symmetry, and with the response to a field in HSE06.", "VASP then ran HSE06 on two of the defect's structures and on the perfect cell, with the atoms held. Those are the states that were stable in r²SCAN or might become so, and the hybrid hasn't tested any other charge. The valence-band top is the perfect cell's highest level, moved by r²SCAN's step from its k-point to the true top, and the gap of 0.5 eV is HSE06's by our DFT code.", "As the Fermi level rises through the gap, the defect's charge goes from +3 to +2, then +1, then 0. (+3/+2) is shallow: no deeper state of its electron was found, and a hydrogen-like model with a calculated band mass of 0.065 free-electron masses binds it by roughly 0.05 eV. (+2/+1) is shallow: no deeper state of its electron was found, and a hydrogen-like model with a calculated band mass of 0.065 free-electron masses binds it by roughly 0.022 eV. (+1/0) is shallow: no supercell had that charge, and a hydrogen-like model with a calculated band mass of 0.065 free-electron masses binds it by under 0.01 eV. No negative state was found to be stable in the gap.", "Counting from the valence-band top, the study from r²SCAN's energies, in the same gap, has (+3/+2) shallow, about 0.05 eV from the conduction-band bottom by a hydrogen-like model; (+2/+1) shallow, about 0.022 eV from the conduction-band bottom by a hydrogen-like model; (+1/0) shallow, under 0.01 eV from the conduction-band bottom by a hydrogen-like model.", "At a charge of +3, it has 4 N at 2.13 Å.", "No run was made at a charge of 0, so a deeper state there isn't ruled out. No run was made at a negative charge, since the search stops where PBEsol shows no level of the defect's own for more electrons, so such a state isn't ruled out.", "With so narrow a gap in r²SCAN the bands are far from parabolic, so the band mass is rough, and so is a shallow level's depth. Only the nearest neighbours are listed, so longer bonds may be left out.", "In r²SCAN the crystal's bands meet or nearly do, so its step to the valence-band top is rough.", "The remaining notes are on the crystal's structure and ground state.", "The crystal lies 13 meV per atom above another structure of this formula, a measured one (COD 1010169) in space group P6_3mc.", "The ground state's bands, in r²SCAN, touch or overlap only slightly, and that functional can close a real gap."]}, "run_times": {"this_property": ["Our DFT code, r²SCAN single point, 2 runs (2 atoms): 3 s (7×7×7 k-mesh) and 6 s (19×19×19 k-mesh) on 4 vCPUs (AMD EPYC).", "Our DFT code, HSE06 single point (2 atoms, 8×8×8 k-mesh): 4 s on 16 vCPUs (AMD EPYC).", "Our DFT code, HSE06 single point with band energies (2 atoms, 8×8×8 k-mesh, bands at 2 k-points): 9 s on 16 vCPUs (AMD EPYC).", "Our DFT code, r²SCAN single point with band energies (2 atoms, 8×8×8 k-mesh, bands at 4 k-points): 4 s on 4 vCPUs (AMD EPYC).", "Our DFT code, r²SCAN DFPT permittivity and Born charges with their ground state, stopped by an error (2 atoms, 6×6×6 k-mesh): 2 s on 16 vCPUs (AMD EPYC).", "Our DFT code, HSE06 DFPT permittivity and Born charges with their ground state (2 atoms, 6×6×6 k-mesh): 2.7 min on 16 vCPUs (Intel Xeon).", "Our DFT code, r²SCAN DFPT Γ-point phonons with their ground state (2 atoms, 6×6×6 k-mesh): 13 s on 4 vCPUs (AMD EPYC).", "pydefect, finite-size charge corrections, 11 runs: 2 to 3 s each on 4 vCPUs, summing to 29 s.", "Its runs, timed or not, include those on the perfect crystal, and the semilocal search for the defect's structures."]}}